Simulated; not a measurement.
{"formula": "BiFe2InO6", "space_group": "R3", "property": "spontaneous polarisation and its reversal", "method": {"name": "r²SCAN+U (U = 2.5 eV on Fe), by the Berry phase along a path from a relaxed non-polar structure, at 0 K", "program": "The DFT code, with our own scripts for that structure, the path, the branch and the barrier", "known_error": "In our tests on 22 ferroelectric phases, the polarisation at 0 K was typically 28% from the one measured at finite temperature and usually too high, by half or more in all five with barriers under 5 meV per atom. At worst it was 6.6 times the measured one in SrBi₂Ta₂O₉ and 3.5 times in Sn₂P₂S₆, or 1.9 and 2.3 times other published values, which we took up only after seeing those misses. No measurement tests the barrier or the field."}, "notes": ["The polarisation is the change from the reference, a non-polar structure halfway to the reversed crystal, on the one branch that the Berry phase follows over 6 points of a path from there to the crystal, which are interpolated and not relaxed. It is the charge that this route carries, and one that moves other atoms, or turns whole molecules, can give another size or the opposite sign.", "The reference was relaxed with its symmetry held, and is given with its own axes, origin and order of sites.", "The shifts of the crystal's sites run from the reference to the crystal, and are measured from the mean of the O atoms.", "The reference is the top of the path. Another route could be easier.", "The ideal field comes from the path's steepest slope of the energy against the polarisation, with the whole crystal turning over at once. Real crystals switch at far lower fields, by moving the walls between domains, if they don't break down first.", "Of four far references that were found, DFT was given only the one that a learned potential, PET-OMat, chose after relaxing each itself. No value here is the potential's.", "References were sought only in the crystal's primitive cell. An antipolar order that needs a larger cell wasn't tried, and could lie far lower, even below the crystal.", "Where a cation has a lone pair, as Pb, Bi and Sn can, r²SCAN can greatly overstate the polar distortion, as it did in PbTiO₃ and Sn₂P₂S₆.", "The values leave out spin–orbit coupling.", "The remaining notes are on the crystal's structure and ground state.", "In our tests on oxides, the gap in r²SCAN with a U missed measured ones by 0.5 eV on average, and was about as often too wide as too narrow.", "r²SCAN+U can choose the wrong magnetic order, or give one to a crystal that really has none."], "caution": "Some of these results are doubtful; see the notes after them.", "structure": {"cell": {"a": 5.43, "c": 13.953}, "sites": [["Bi", "3a", 0, 0, 0], ["Fe", "3a", 0, 0, 0.2253], ["Fe", "3a", 0, 0, 0.7244], ["In", "3a", 0, 0, 0.5081], ["O", "9b", 0.0527, 0.7023, 0.7912], ["O", "9b", 0.0933, 0.3506, 0.2917]], "relaxed_in": "r²SCAN+U (U = 2.5 eV on Fe)", "starting_structure": "a calculated one from the Alexandria database"}, "values": {"spontaneous_polarisation_μC_per_cm2": 85.5, "switching_barrier_upper_bound_meV_per_atom": 61.8, "polar_well_depth_upper_bound_meV_per_atom": 61.8, "ideal_switching_field_upper_bound_MV_per_cm": 15.1, "its_components_along_the_axes_μC_per_cm2": {"c": 85.5}, "quanta_between_branches_μC_per_cm2": {"c": 188}, "shifts_along_the_polarisation_Å": {"Bi": 0.58, "Fe1": 0.22, "Fe2": 0.25, "In": 0.7, "O1": 0.0, "O2": 0.0}, "reference_band_gap_eV": 2.0, "reference_energy_above_the_crystal_meV_per_atom": 61.8, "reference_structure": {"space_group": "R32", "cell": {"a": 5.475, "c": 13.382}, "sites": [["Bi", "3a", 0, 0, 0], ["Fe", "6c", 0, 0, 0.2515], ["In", "3b", 0, 0, 0.5], ["O", "9d", 0.414, 0, 0], ["O", "9e", 0.6182, 0, 0.5]]}}, "ground_state": {"method": "r²SCAN+U", "program": "dft", "energy_above_hull_meV_per_atom": 52, "magnetic_order": "ferrimagnetic"}, "notes_on_the_results": {"notes": ["The path has a gap at every point that was calculated.", "Another reference, in space group R-3, lies 103 meV per atom above the crystal. Its unrelaxed path's barrier is 230 meV per atom. By that route the polarisation would be 103 μC/cm² along −c, since other atoms end in other places, and so more or less charge is carried across the crystal.", "The search went on to far references, which take a large shear, or a shift of over 1.2 Å for some atom or 0.56 Å as a root mean square. Their paths' values are printed only for comparison, since a real crystal may well not switch by so long a route.", "A far one, in space group C2/m, lies 498 meV per atom above the crystal. It gives no firm polarisation, since it came out with no gap, or one under 0.15 eV, which in a magnet may be a failing of the calculation. Followed across the little gap that is left, its path gives a polarisation of 8.6 μC/cm² along −c and a barrier of 498 meV per atom, which are too unsure to be given as values."]}, "run_times": {"this_property": ["r²SCAN+U relaxation, 6 runs (10 atoms, spin-polarised): from 8 s (81 k-points, 2 steps) to 24 s (150 k-points, 5 steps) on 16 vCPUs (AMD EPYC), summing to 95 s.", "r²SCAN+U single point (10 atoms, 7×7×7 k-mesh, spin-polarised): 30 s on 4 vCPUs (Intel Xeon).", "r²SCAN+U single point (10 atoms, 320 k-points, spin-polarised): 9 s on 16 vCPUs (AMD EPYC).", "r²SCAN+U single point with band energies, 9 runs (10 atoms, spin-polarised): from 10 s (7×7×7 k-mesh, bands at 57 k-points) to 26 s (7×7×7 k-mesh, bands at 488 k-points) on 16 vCPUs (AMD EPYC), summing to 2.1 min.", "r²SCAN+U single point with Berry-phase polarisation, 18 runs (10 atoms, spin-polarised): from 23 s to 37 s (both of those: 6×6×6 k-mesh) on 4 vCPUs (Intel Xeon), summing to 8.1 min.", "r²SCAN+U single point with Berry-phase polarisation, 9 runs (10 atoms, 7×7×7 k-mesh, spin-polarised): 13 to 27 s each on 16 vCPUs (AMD EPYC), summing to 3.4 min.", "The learned potential PET-OMat, screening of polarisation-switching paths (10 atoms, 4 paths): 14 s on 4 vCPUs (Intel Xeon).", "Together these used 2.5 vCPU-hours."]}}